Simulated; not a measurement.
{"material": "amorphous Al₅₈B₄₂ oxynitride with 30% N", "family": "silicate glasses and oxynitrides", "design": {"base": "Al", "second": "B", "second_percent": 42, "third": null, "third_percent": 0, "fourth": null, "fourth_percent": 0, "nitrogen": 30}, "nominal_atomic_percent": {"Al": 25.17, "B": 18.23, "N": 16.98, "O": 39.62}, "method": "One cell of this glass, which learned potentials quenched from the melt and DFT then relaxed. One cell's values scatter about the glass's. Springs kept the hot anions from pairing. So fast a quench leaves more disorder than a real glass has, and the composition may really crystallise or unmix. VASP then calculated the cells in r²SCAN+rVV10 at one k-point, without spin. A cell counts as relaxed if no force is over 0.15 eV/Å. A learned potential proposes how the ions follow a strain or a field, and directions in which it slides are pinned. That can leave one cell's modulus a fifth too high. The moduli are Voigt's averages, an upper bound. Neighbours are counted within 1.32 times the cation's usual distance to its three nearest anions, and their means are over the cations. The mean bond length averages each kind of bond's median. The formation energy is from the elements' crystals and molecules, whose runs had their own cutoff and k-meshes, with no correction. The electrons' responses are plain r²SCAN's. The spectrum is of independent electrons on a finer mesh, with the empty bands raised by HSE06's shift. Tauc's line is fitted where α is 30,000 to 200,000 per cm, and no gap is given where it ends well below the cells' lowest transitions. The index is at 633 nm, from ε∞ in a finite field, with that spectrum's dispersion.", "check_against_measurements": {"summary": "Against measurements on dense films and bulk glasses of oxides and oxynitrides, this method's mean error, and its root-mean-square error in a change, were: density 1% low and 5% (45 cases); Young's modulus 18% low and 21% (29 cases); index 1% high and 3% (34 cases); dielectric constant κ 3% low and 37% (76 cases); Tauc gap 13% low and 23% (31 cases, and 1 with no value). Over amorphous materials of all sorts, they were 1% high and 2% for 50 bond lengths, and 1% high and 13% for 53 coordination numbers. No formation energy or thermal conductivity was compared.", "properties": {"density": {"bar": "met", "least_change_taken_as_resolved": "12%"}, "Young's modulus": {"bar": "missed, with an error in a change of 21% (23% among films), against a bar of 11% and 64% for predicting no change", "least_change_taken_as_resolved": "26%"}, "refractive index": {"bar": "missed, with an error in a change of 4.1% among films, against a bar of 3.5% and 19% for predicting no change", "least_change_taken_as_resolved": "7%"}, "dielectric constant κ": {"bar": "missed, with an error in a change of 37% (45% among films), against a bar of 15% and 90% for predicting no change", "least_change_taken_as_resolved": "57%"}, "Tauc gap": {"bar": "missed, with an error in a change of 23%, against a bar of 9% and 39% for predicting no change", "least_change_taken_as_resolved": "26%"}, "mean bond length": {"bar": "missed, with an error in a change of 2.7% among films, against a bar of 2% and 22% for predicting no change", "least_change_taken_as_resolved": "4%"}, "mean coordination number": {"bar": "missed, with an error in a change of 13% (15% among films), against a bar of 10% and 69% for predicting no change", "least_change_taken_as_resolved": "17%"}}}, "atoms_in_the_cell": {"Al": 25, "B": 18, "N": 17, "O": 39}, "density_g_per_cm3": 2.684, "youngs_modulus_gpa": 128.7, "mean_coordination": 3.814, "mean_bond_length_angstrom": 1.691, "formation_energy_ev_per_atom": -2.345, "bulk_modulus_gpa": 104.98, "shear_modulus_gpa": 49.665, "failures": [], "structure_from_the_learned_potential": {"cubic_cell_side_angstrom": 10.228, "positions_angstrom": {"Al": [[7.612, 7.798, 2.958], [10.149, 1.884, 2.82], [1.445, 4.764, 9.973], [6.104, 4.346, 5.963], [9.654, 5.568, 7.279], [4.736, 6.353, 3.897], [4.825, 2.859, 4.267], [0.19, 9.531, 3.41], [1.548, 4.552, 3.152], [5.772, 2.631, 1.676], [6.648, 5.632, 1.147], [9.074, 8.709, 0.74], [7.299, 7.298, 5.631], [4.305, 1.238, 9.904], [6.959, 5.525, 8.262], [6.831, 9.983, 1.47], [1.161, 9.866, 7.039], [7.31, 0.84, 4.129], [9.604, 1.104, 8.157], [2.007, 2.133, 4.963], [8.639, 3.772, 9.955], [3.152, 3.14, 1.193], [9.676, 6.115, 1.566], [4.572, 1.458, 6.64], [3.475, 7.425, 6.705]], "B": [[4.618, 9.121, 8.346], [5.696, 3.753, 9.767], [7.724, 2.068, 6.229], [2.214, 5.525, 7.941], [7.221, 7.765, 9.998], [6.383, 9.971, 6.552], [2.497, 8.327, 4.992], [2.142, 0.317, 1.517], [9.009, 8.391, 8.052], [8.839, 1.52, 0.55], [9.779, 1.095, 5.403], [4.156, 6.813, 1.532], [2.632, 8.4, 2.635], [2.492, 4.707, 5.643], [3.603, 8.84, 0.355], [9.701, 6.069, 4.477], [3.82, 6.889, 9.23], [2.197, 2.124, 8.547]], "N": [[6.842, 3.921, 0.53], [9.27, 0.753, 4.073], [7.08, 8.241, 1.077], [9.843, 9.496, 7.928], [5.193, 10.039, 7.362], [8.908, 2.036, 9.494], [4.055, 9.683, 9.55], [1.818, 8.651, 3.776], [9.095, 1.638, 6.482], [2.771, 9.246, 1.491], [3.987, 7.441, 0.327], [1.234, 2.837, 3.483], [4.443, 7.65, 8.162], [2.145, 8.574, 6.342], [4.619, 3.03, 0.099], [2.864, 5.82, 9.125], [6.685, 1.052, 5.898]], "O": [[5.761, 0.966, 0.911], [6.762, 6.502, 9.717], [2.101, 3.516, 6.076], [10.121, 7.367, 0.451], [6.924, 9.655, 3.187], [4.902, 3.126, 6.129], [8.715, 7.037, 4.527], [8.532, 4.772, 8.413], [5.783, 4.282, 8.511], [1.245, 1.219, 8.089], [5.353, 4.752, 4.412], [2.784, 5.697, 6.669], [3.479, 7.252, 2.657], [9.981, 4.726, 0.478], [3.656, 1.464, 4.989], [10.048, 5.385, 5.576], [0.891, 0.435, 2.113], [6.644, 5.938, 6.586], [3.787, 7.551, 4.991], [4.201, 3.052, 2.621], [8.532, 0.189, 0.867], [0.905, 5.143, 8.119], [6.296, 7.238, 4.102], [8.085, 8.489, 9.188], [9.293, 8.512, 2.552], [2.164, 4.611, 1.45], [1.889, 3.093, 9.468], [2.7, 5.145, 4.367], [0.157, 5.769, 3.235], [5.089, 5.898, 1.954], [3.508, 1.796, 8.194], [7.119, 8.866, 6.288], [7.544, 3.396, 6.07], [8.979, 2.366, 1.635], [2.792, 1.36, 0.934], [0.947, 0.746, 5.548], [7.999, 6.101, 2.121], [8.938, 7.191, 7.358], [6.38, 2.194, 3.38]]}}, "structure_relaxed_by_dft": {"cubic_cell_side_angstrom": 10.231, "positions_angstrom": {"Al": [[7.6, 7.8, 2.951], [10.151, 1.878, 2.819], [1.444, 4.776, 9.976], [6.113, 4.353, 5.947], [9.66, 5.559, 7.29], [4.723, 6.351, 3.894], [4.831, 2.854, 4.27], [0.187, 9.516, 3.407], [1.544, 4.557, 3.151], [5.766, 2.639, 1.679], [6.656, 5.622, 1.148], [9.069, 8.719, 0.736], [7.28, 7.299, 5.616], [4.303, 1.238, 9.906], [6.966, 5.532, 8.26], [6.819, 9.994, 1.475], [1.177, 9.874, 7.048], [7.312, 0.841, 4.124], [9.613, 1.105, 8.163], [2.012, 2.128, 4.965], [8.645, 3.773, 9.967], [3.145, 3.136, 1.206], [9.684, 6.128, 1.567], [4.574, 1.467, 6.65], [3.495, 7.418, 6.712]], "B": [[4.627, 9.129, 8.349], [5.69, 3.756, 9.766], [7.733, 2.079, 6.224], [2.226, 5.525, 7.949], [7.206, 7.776, 10.0], [6.392, 9.976, 6.548], [2.494, 8.322, 4.999], [2.147, 0.315, 1.521], [9.02, 8.389, 8.066], [8.837, 1.522, 0.547], [9.782, 1.1, 5.411], [4.147, 6.802, 1.526], [2.629, 8.395, 2.644], [2.49, 4.71, 5.647], [3.613, 8.847, 0.364], [9.704, 6.072, 4.484], [3.842, 6.894, 9.233], [2.197, 2.136, 8.553]], "N": [[6.846, 3.912, 0.53], [9.272, 0.747, 4.084], [7.073, 8.254, 1.075], [9.859, 9.495, 7.939], [5.207, 10.06, 7.372], [8.895, 2.036, 9.492], [4.037, 9.691, 9.545], [1.809, 8.643, 3.783], [9.101, 1.647, 6.49], [2.787, 9.254, 1.509], [3.99, 7.447, 0.326], [1.229, 2.838, 3.488], [4.477, 7.654, 8.163], [2.164, 8.58, 6.353], [4.613, 3.04, 0.104], [2.873, 5.832, 9.132], [6.693, 1.059, 5.898]], "O": [[5.757, 0.976, 0.904], [6.774, 6.496, 9.725], [2.102, 3.512, 6.078], [10.129, 7.384, 0.446], [6.924, 9.657, 3.191], [4.922, 3.127, 6.133], [8.707, 7.031, 4.533], [8.53, 4.757, 8.414], [5.782, 4.292, 8.512], [1.247, 1.214, 8.109], [5.347, 4.753, 4.406], [2.792, 5.695, 6.672], [3.473, 7.243, 2.656], [9.985, 4.739, 0.477], [3.666, 1.473, 4.989], [10.062, 5.39, 5.585], [0.884, 0.425, 2.109], [6.644, 5.94, 6.582], [3.792, 7.537, 4.996], [4.2, 3.04, 2.628], [8.522, 0.191, 0.871], [0.91, 5.154, 8.131], [6.288, 7.237, 4.087], [8.083, 8.502, 9.195], [9.281, 8.507, 2.553], [2.167, 4.615, 1.453], [1.887, 3.106, 9.472], [2.695, 5.144, 4.365], [0.155, 5.772, 3.234], [5.091, 5.891, 1.938], [3.51, 1.809, 8.192], [7.119, 8.862, 6.282], [7.557, 3.408, 6.037], [8.995, 2.375, 1.628], [2.785, 1.364, 0.926], [0.956, 0.754, 5.563], [8.004, 6.109, 2.116], [8.949, 7.181, 7.389], [6.384, 2.193, 3.377]]}}, "run_times": ["melt and quench on the learned potential PET-MAD-S 1.6 (with VASP's single points, to correct its pressure), 6 runs (97 to 99 atoms): 6,428 to 7,538 s each on 4 vCPUs (AMD EPYC).", "r²SCAN+rVV10 relaxation in VASP, 6 runs (97 to 99 atoms): 246 to 533 s each on 16 vCPUs (AMD EPYC, Intel Xeon).", "r²SCAN response to a field in VASP, 4 runs (97 to 99 atoms): 298 to 829 s each on 16 vCPUs (AMD EPYC, Intel Xeon).", "r²SCAN+rVV10 force constants in VASP, 4 runs (97 to 99 atoms): 438 to 540 s each on 16 vCPUs (AMD EPYC, Intel Xeon).", "r²SCAN+rVV10 elastic constants in VASP, 6 runs (97 to 99 atoms): 464 to 1,943 s each on 16 vCPUs (AMD EPYC, Intel Xeon).", "HSE06 levels in VASP, 4 runs (97 to 99 atoms): 92 to 134 s each on 16 vCPUs (AMD EPYC).", "r²SCAN optical spectrum in VASP, 4 runs (97 to 99 atoms): 398 to 593 s each on 16 vCPUs (AMD EPYC)."]}